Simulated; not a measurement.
{"formula": "Sr2FeO4", "space_group": "I4/mmm", "property": "magnetic ordering temperature, exchange couplings and magnons", "method": {"name": "r²SCAN linear response, with a classical Monte Carlo", "program": "The DFT code and UppASD 6.0.2"}, "notes": ["These values belong to the calculated collinear order, which may well not be the real one, and another order would have others.", "The spins are turned slightly, with all the electrons free to relax, and the energy is mapped on E = −Σ J e·e over pairs of unit vectors, so a positive J favours parallel spins.", "The response leaves out the U with which the crystal was relaxed.", "The Curie–Weiss temperature is much rougher than an ordering temperature, and can have the wrong sign where couplings compete.", "A coupling's neighbours are the number of such pairs that an atom of its first site has, on average.", "An element's sites are numbered as they come in the structure.", "The remaining notes are on the crystal's structure and ground state.", "r²SCAN+U can choose the wrong magnetic order, or give one to a crystal that really has none."], "caution": "Some of these results are doubtful; see the notes after them.", "structure": {"cell": {"a": 3.855, "c": 12.431}, "sites": [["Sr", "4e", 0, 0, 0.3571], ["Fe", "2a", 0, 0, 0], ["O", "4c", 0, 0.5, 0], ["O", "4e", 0, 0, 0.1569]], "relaxed_in": "r²SCAN+U (U = 2.5 eV on Fe)", "starting_structure": "a calculated one from the Materials Project"}, "values": {"curie_temperature_K": 239, "mean_field_temperature_K": 926, "curie_weiss_temperature_K": 926, "model_keeps_the_order": true, "magnon_bandwidth_meV": 278, "mean_spins_with_what_they_induce_μB": {"Fe": 3.81}, "chief_couplings": [{"pair": "Fe–Fe", "distance_Å": 3.86, "neighbours": 4, "J_meV": 71.7}, {"pair": "Fe–Fe", "distance_Å": 5.45, "neighbours": 4, "J_meV": -1.9}, {"pair": "Fe–Fe", "distance_Å": 6.79, "neighbours": 8, "J_meV": 0.26}, {"pair": "Fe–Fe", "distance_Å": 7.71, "neighbours": 4, "J_meV": -5.1}, {"pair": "Fe–Fe", "distance_Å": 11.57, "neighbours": 4, "J_meV": -5.5}]}, "measured": ["The measured magnetic order is antiferromagnetic, an elliptical cycloid with k = (0.137, 0.137, 0), at 1.8 K, by neutron diffraction, on a powder (Adler et al., Physical Review B, 2022).", "The measured Néel temperature is 56 K, by neutron diffraction, on a powder (Adler et al., Physical Review B, 2022).", "A real order can be non-collinear, or repeat over a longer distance than any of the few arrangements that are calculated."], "ground_state": {"method": "r²SCAN+U", "program": "dft", "energy_above_hull_meV_per_atom": 0, "magnetic_order": "ferromagnetic", "kind_of_order_is_decided_in_this_method": false}, "notes_on_the_results": {"notes": ["An oxide or a halide without a gap is often a false metal, whose couplings can be far from the real crystal's.", "In this calculation it is a metal. The moment on O1 (0.16 μB) counts as induced, and not as a spin. Induced moments are by Hirshfeld's partitioning.", "All of one atom's couplings add up to: Fe +239 meV. The model fades them out between 12 and 24 Å, and each sum is of the faded ones, though the chief couplings are given whole.", "In the model this order is stable against every small turn, so no spiral, canting or other order lies lower.", "The magnons are from linear spin-wave theory without anisotropy, and the long waves' energy doesn't go as the square of their wavevector, so no stiffness is given for them. The higher magnons would be broadened by the electrons' spin flips.", "The response is on a k-mesh of 1,125 points, with a smearing of 0.1 eV.", "A metal's distant couplings converge slowly. In our test on 142 metals of up to 16 atoms, by the force theorem, a k-mesh 1.5 times as fine, with the couplings faded out by 36 Å, changed the mean-field temperature by a median 1%. It changed those stiffnesses and magnon speeds that we would give as values by a median 3%, and one in ten by over 14%, and it reversed the order's stability against small turns in 9 of the metals.", "The remaining notes are on the crystal's structure and ground state.", "The magnetic order is undecided, since the lowest states are too close to rank with confidence.", "The Fe ions lie on a symmetry axis and, by a rough count from the net moment, may have their d level partly filled, and no run started from a Jahn–Teller distortion that alternates from ion to ion. So r²SCAN+U could have missed a gap that needs such a distortion, or an order of the orbitals or charges.", "The crystal comes out as a metal with its U, which suits insulators: a U favours moments, and an order of charges or orbitals that would open a gap can be missed."]}, "run_times": {"this_property": ["r²SCAN single point (7 atoms, 147 k-points, spin-polarised, light settings): 3 s on 4 vCPUs (AMD EPYC).", "r²SCAN single point with exchange couplings (7 atoms, 1,125 k-points, spin-polarised): 3.4 min on 4 vCPUs (Intel Xeon).", "UppASD, classical Heisenberg Monte Carlo temperature scan with the model's ground state and spin waves (1 spin and 313 couplings per cell, supercells of some thousands of spins): 4.1 min on 2 vCPUs (AMD EPYC).", "Together these used 22 vCPU-minutes."]}}